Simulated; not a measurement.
{"formula": "InP", "space_group": "F-43m", "property": "point defect", "of": {"defect": "P vacancy"}, "method": {"name": "r²SCAN+rVV10 supercell at one k-point, searched from several starting structures in PBEsol, corrected for its size, and set against HSE06's band edges, with the energies of the states that are stable or nearly so from a larger supercell of 128 atoms", "program": "VASP 6.6.1, with our DFT code for the band edges and the permittivity, and pydefect 0.10.1 for the correction", "known_error": "Seven anion vacancies' levels were 0.6 eV from measured ones on average; formation energies were 0.5 eV off for Schottky and Frenkel pairs, nearly all in halides, and a like calculation of neutral oxygen vacancies was 0.8 eV off; those tests had no larger supercell."}, "notes": ["Charges from +3 to −3 were calculated, in a supercell of 54 atoms whose images lie 12.5 Å apart. There, at one mean-value k-point, away from Γ, VASP relaxed 18 defect structures with PBEsol, and then, with r²SCAN+rVV10, the best at each charge that the defect held. A relaxation stops, often at its first step in the second functional, once it is predicted to gain under 4 meV more in the first or 8 meV in the second, and that gain is counted. One that runs out of steps may have up to 50 meV left. The size correction (after Kumagai and Oba) uses a static permittivity of 12.5."], "caution": "The crystal's structure or ground state is in some doubt; see the notes after the results.", "values": {"host_band_gap_eV": 1.42, "stable_charges": [1, -1], "further_charges_may_be_stable": true, "transition_levels": [{"charges": "+1/-1", "above_valence_band_eV": 0.95, "below_conduction_band_eV": 0.47}], "formation_energy_with_fermi_level_at_valence_band_top_eV": {"+1": 1.29, "0": 2.31, "-1": 3.19, "-2": 4.94, "-3": 6.69}, "formation_energy_with_fermi_level_in_mid_gap_eV": 2.0, "growth_for_these_energies": {"favours_the_defect": "most", "chemical_potentials_from_elements_at_0_K_eV": {"P": -0.7}, "in_equilibrium_with": ["elemental In"]}, "opposite_growth": {"chemical_potentials_from_elements_at_0_K_eV": {"P": 0.0}, "in_equilibrium_with": ["elemental P"], "adds_to_formation_energy_eV": 0.71}, "capture_of_a_carrier": {"charge_before": -1, "captures": "hole", "zero_phonon_line_eV": 0.87, "relaxation_energy_eV": 0.39, "mean_phonon_energy_meV": 14, "huang_rhys_factor": 28.5, "classical_barrier_to_nonradiative_capture_eV": 0.15, "emission_peak_if_radiative_eV": 0.48, "emission_width_at_300_K_eV": 0.34}}, "structure": {"cell": {"a": 5.886}, "sites": [["In", "4a", 0, 0, 0], ["P", "4c", 0.25, 0.25, 0.25]], "relaxed_in": "r²SCAN+rVV10", "starting_structure": "a measured one from the Crystallography Open Database"}, "ground_state": {"method": "r²SCAN+rVV10", "program": "our DFT code", "energy_above_hull_meV_per_atom": 0, "magnetic_order": "none"}, "notes_on_the_results": {"notes": ["Aligned by the mean electrostatic potential, HSE06's valence-band top lies 0.23 eV below r²SCAN+rVV10's, and its conduction-band bottom 0.12 eV above r²SCAN+rVV10's, whose gap is 1.06 eV with the supercell's settings. Unless it is said below, a deep level stays put while those edges move, so its depth changes by that edge's shift.", "With r²SCAN+rVV10, VASP also relaxed the states that are stable or nearly so in a larger supercell, of 128 atoms whose images lie 16.6 Å apart, and corrected them likewise. That changed their energies by +0.07 eV at +1, +0.09 eV at 0, −0.06 eV at −1 and +0.05 eV at −2. The results include those changes, while the structures, the relaxation that follows a capture and any other state's energy are the first cell's. Counting from the valence-band top, the first cell alone gave (+1/0) at 1.00 eV; (0/−1) at 1.03 eV.", "The level (+1/−1) takes more than one electron at once, but there the charge 0 lies 0.07 eV higher, so near that a negative U isn't shown.", "At a charge of +1, its 4 nearest In (at first 2.55 Å away) move by up to 0.4 Å outwards and 0.3 Å inwards. At a charge of −1, its 4 nearest In (at first 2.55 Å away) move about 0.35 Å inwards.", "At a charge of −1 the defect can capture a hole from the valence-band top, which frees 0.87 eV. The atoms then move, by 9.6 amu^½ Å in mass-weighted distance, and give 0.39 eV to phonons, so the emission peaks at 0.48 eV. Of that relaxation, 0.04 eV is the correction for the cell's size, mostly for the ions' polarisation beyond it. The motion and its forces are only those within the cell. By the forces that set off that motion, the phonons' mean energy is 14 meV, and so the Huang–Rhys factor is 29. That makes the band 0.17 eV wide at half its height in the cold, and 0.34 eV at 300 K. The two states' parabolas cross 0.15 eV up, which is the classical barrier to capture without light. Any error in HSE06's gap passes into these energies. This capture is at the level (0/−1), 0.87 eV above the valence-band top and 0.54 eV below the conduction-band bottom. That isn't among the levels above, since the state at a charge of 0 misses being stable by 0.07 eV where it comes nearest. In that state, with one unpaired electron and 53% of the atoms' spin on two In, its 4 nearest In (at first 2.55 Å away) move by up to 0.1 Å outwards and 0.3 Å inwards. Stiff modes rule the phonons' mean energy, so the Huang–Rhys factor is a lower bound. In our tests in GaN, this method's emission peaks were 0.15 to 0.9 eV too low.", "The size correction reaches 1.5 eV in the first supercell, so the energy at a charge of −3 is less sure.", "The remaining notes are on the crystal's structure and ground state.", "At its size, the gap in r²SCAN+rVV10 is typically 20 to 40% too narrow, by our tests, and can be under half the real one."]}, "run_times": {"this_property": ["Our DFT code, r²SCAN single point, 2 runs (2 atoms): 2 s (6×6×6 k-mesh) and 3 s (9×9×9 k-mesh) on 4 vCPUs (Intel Xeon).", "Our DFT code, r²SCAN single point with band energies, 3 runs (2 atoms): from 4 s (7×7×7 k-mesh, bands at 4 k-points) to 7 s (6×6×6 k-mesh, bands at 45 k-points) on 4 vCPUs, summing to 17 s.", "Our DFT code, HSE06 single point with band energies (2 atoms, 7×7×7 k-mesh, bands at 2 k-points): 11 s on 16 vCPUs (AMD EPYC).", "Our DFT code, r²SCAN DFPT Γ-point phonons, permittivity and Born charges with their ground state (2 atoms, 432 k-points, 2,000-point k-mesh for the density and further k-points of its own for the field's response): 14 s on 4 vCPUs (AMD EPYC).", "pydefect, finite-size charge corrections, 24 runs: 2 to 3 s each on 4 vCPUs, summing to 50 s.", "Its runs, timed or not, include those on the perfect crystal, and any on an element, but not those behind its hull of competing phases."]}}